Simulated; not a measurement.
{"formula": "C5H6N3NaO7", "space_group": "P2_1/m", "property": "surface energy and band edges", "of": {"face": "(0 1 1)", "termination": "half a plane of H, with O at 0.65 Å, half a plane of H at 0.81 Å and Na at 0.97 Å beneath it as cut"}, "method": {"name": "r²SCAN+rVV10 on a slab, with HSE06 for the band edges that are marked so", "program": "dft", "known_error": "In our tests on ten faces, ionisation energies were on average 0.4 eV off in HSE06 and 0.8 in r²SCAN, and up to 1.1 and 1.7 too low (MgO), and seven faces' affinities 0.3 and 0.4 eV off on average, and up to 0.9 and 1.2; the surface energy is untested."}, "notes": ["The band edges are the crystal's own, and leave out the face's states in the gap.", "Layers, chains or molecules can stay where the learned potential left them, with forces under the limit, so the outer atoms' moves are unsure.", "The cut isn't flat, but goes round some atoms.", "The slab is bare and stoichiometric. A learned potential (PET-OMat) chose its cut and starting positions, from which r²SCAN+rVV10 relaxed it, with its middle held. A reconstruction may have been missed.", "The remaining notes are on the crystal's structure and ground state.", "The gap in r²SCAN+rVV10 is typically 20 to 30% too narrow, by our tests."], "values": {"surface_energy_J_per_m2": 0.29, "ionisation_energy_eV": 6.1, "electron_affinity_eV": 3.83, "ionisation_energy_hse06_eV": 6.72, "electron_affinity_hse06_eV": 3.44, "gap_at_face_eV": 2.14, "filled_surface_states_above_valence_top_eV": 0.13, "tensile_surface_stress_averaged_over_directions_N_per_m": -0.1, "outer_atoms_move_out_from_slab_middle_A": {"H": -0.06}}, "structure": {"cell": {"a": 3.493, "b": 13.997, "c": 8.88, "beta": 103.92}, "sites": [["Na", "2e", 0.0243, 0.25, 0.3265], ["C", "2e", 0.3023, 0.25, 0.7515], ["C", "4f", 0.194, 0.1689, 0.9878], ["C", "4f", 0.2605, 0.1647, 0.8403], ["O", "2e", 0.3603, 0.25, 0.6191], ["O", "4f", 0.1902, 0.0017, 0.8471], ["O", "4f", 0.4271, 0.6428, 0.6109], ["O", "4f", 0.4175, 0.061, 0.662], ["N", "2e", 0.1612, 0.25, 0.0629], ["N", "4f", 0.2899, 0.0707, 0.7796], ["H", "4f", 0.1724, 0.1027, 0.0484], ["H", "4f", 0.4594, 0.6477, 0.5055], ["H", "4f", 0.419, 0.5748, 0.6311]], "relaxed_in": "r²SCAN+rVV10", "starting_structure": "a measured one from the Crystallography Open Database", "slab": {"atoms": 132, "thickness_A": 22.0, "surface_cell": {"a": 3.49, "b": 16.58, "gamma": 97.4}}}, "ground_state": {"method": "r²SCAN+rVV10", "program": "dft", "energy_above_hull_meV_per_atom": 450, "magnetic_order": "none"}, "notes_on_the_results": {"notes": ["The cut breaks 3.5 Na–N (2.50 Å) bonds per nm², besides 3.5 H···O (1.92 Å) hydrogen bonds, for the two new faces together.", "The remaining notes are on the crystal's structure and ground state.", "Its volume ends 8% smaller than in the measured structure from which it began. The calculation leaves out thermal and zero-point expansion."]}, "run_times": {"this_property": ["The learned potential PET-OMat, first guess at the structure, which DFT may not use (44 atoms): 18 s on 4 vCPUs (AMD EPYC).", "The learned potential PET-OMat, screening and relaxations of candidate slabs, 5 runs: from 10 s (at most 128 atoms) to 29 min (at most 200 atoms, 10 faces) on 16 vCPUs (AMD EPYC), summing to 55 min.", "r²SCAN+rVV10 relaxation in a fixed cell, 7 runs (cell with vacuum): from 33 s (88 atoms, 5 k-points, 9 steps) to 2.7 min (176 atoms, 4 k-points, 18 steps) on 16 vCPUs (AMD EPYC), summing to 13 min.", "r²SCAN+rVV10 single point, 13 runs: from 8 s (44 atoms, 48 k-points) to 95 s (264 atoms, 6 k-points, cell with vacuum) on 16 vCPUs (AMD EPYC), summing to 7.8 min.", "r²SCAN+rVV10 single point with band energies, 5 runs: from 8 s (44 atoms, 20 k-points, bands at 1 k-point) to 2.9 min (264 atoms, 6 k-points, bands at 14 k-points, cell with vacuum) on 16 vCPUs (AMD EPYC), summing to 6.5 min.", "HSE06 single point with band energies (44 atoms, 24 k-points, bands at 3 k-points): 35 s on 16 vCPUs (AMD EPYC).", "HSE06 single point, 3 runs (cell with vacuum): from 74 s (88 atoms, 4 k-points) to 2.0 min (176 atoms, 2 k-points) on 16 vCPUs (AMD EPYC), summing to 5.2 min.", "Together these used 24 vCPU-hours.", "These runs were for 4 cuts of its faces together."]}}